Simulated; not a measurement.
{"formula": "C2H8Cl2N4O2Zn", "space_group": "P-1", "property": "spin–orbit splittings at the band edges", "method": {"name": "r²SCAN with spin–orbit coupling", "program": "dft", "known_error": "In our tests on 11 semiconductors with no atom heavier than tellurium, r²SCAN's split-off energies were typically 5% under the measured ones (in Carrier and Wei, arXiv:cond-mat/0403409), while its gaps are usually too narrow, and its spin splittings have had only one test against measurement (Sakano et al., arXiv:1205.3005)."}, "notes": ["The bands, and so the gap, were made self-consistent with spin–orbit coupling, with no atom moved.", "The crystal has an inversion, which with time reversal keeps every level twofold, so no band's spins are split.", "Coordinates of k are in the reciprocal axes of the conventional cell.", "The remaining notes are on the crystal's structure and ground state.", "In a crystal of molecules, the gap in r²SCAN+rVV10 was typically 35 to 45% narrower than by G₀W₀ in our tests."], "structure": {"cell": {"a": 6.121, "b": 6.697, "c": 11.218, "alpha": 88.82, "beta": 77.74, "gamma": 67.78}, "sites": [["Zn", "2i", 0.0223, 0.1561, 0.257], ["C", "2i", 0.3108, 0.3045, 0.0673], ["C", "2i", 0.4351, 0.482, 0.654], ["O", "2i", 0.1009, 0.3548, 0.1369], ["O", "2i", 0.3239, 0.6802, 0.6902], ["N", "2i", 0.3248, 0.3415, 0.6676], ["N", "2i", 0.3332, 0.3765, 0.9558], ["N", "2i", 0.3301, 0.5885, 0.3992], ["N", "2i", 0.4903, 0.8225, 0.8957], ["H", "2i", 0.1559, 0.3841, 0.7198], ["H", "2i", 0.1823, 0.4572, 0.9237], ["H", "2i", 0.2315, 0.7451, 0.4277], ["H", "2i", 0.2542, 0.4775, 0.4156], ["H", "2i", 0.3251, 0.8539, 0.9505], ["H", "2i", 0.4207, 0.1834, 0.6409], ["H", "2i", 0.5016, 0.1678, 0.1951], ["H", "2i", 0.4992, 0.3317, 0.8996], ["Cl", "2i", 0.0686, 0.8564, 0.1561], ["Cl", "2i", 0.2078, 0.133, 0.4114]], "relaxed_in": "r²SCAN+rVV10", "starting_structure": "a calculated one from the Materials Project"}, "values": {"r²SCAN_gap_without_the_coupling_eV": 5.45, "r²SCAN_gap_with_the_coupling_eV": 5.45, "valence_top_at": "zone-boundary point k = (0.5, 0, 0)", "conduction_bottom_at": "Γ", "valence_spin_splitting_meV": 0, "valence_spin_splitting_coefficient_α_eV_Å": 0, "conduction_spin_splitting_meV": 0, "conduction_spin_splitting_coefficient_α_eV_Å": 0}, "ground_state": {"method": "r²SCAN+rVV10", "program": "dft", "energy_above_hull_meV_per_atom": 25, "magnetic_order": "none"}, "notes_on_the_results": {"notes": ["Without the coupling, neither edge is a threefold level that lies clear of the other bands, so no split-off energy is given."]}, "run_times": {"this_property": ["r²SCAN single point, 2 runs (38 atoms): 6 s (24 k-points) and 16 s (108 k-points) on 16 vCPUs (AMD EPYC).", "r²SCAN single point with band energies, 3 runs (38 atoms, 24 k-points): from 8 s (bands at 15 k-points) to 17 s (bands at 107 k-points) on 16 vCPUs (AMD EPYC), summing to 36 s.", "r²SCAN+SOC single point with band energies (38 atoms, 24 k-points, with a search for the band edges over many further k-points): 21 s on 16 vCPUs (AMD EPYC).", "Together these used 21 vCPU-minutes."]}}